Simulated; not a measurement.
{"formula": "LiBiO2", "space_group": "P4/nmm", "property": "phonon spectrum", "method": {"name": "harmonic phonons by finite displacements in r²SCAN+rVV10", "program": "Our DFT code for the forces and phonopy 4.13 for the interpolation, with our own scripts for the force constants and sums", "known_error": "In our tests of r²SCAN, 11 of 136 crystals with a measured structure had an imaginary mode, and in 7 crystals whose lowest mode was at 20i to 73i cm⁻¹, VASP's lay within 9 cm⁻¹ of it."}, "notes": ["The force constants are from frozen waves at 12 distinct wavevectors, on a superlattice that is at least 13 Å across.", "The LO–TO splitting is from Born charges and ε∞ found by perturbation theory in our DFT code with r²SCAN.", "The optical frequencies at Γ are without the shift of the longitudinal modes.", "The zone's boundary is listed only where a wave doubles the cell.", "The dispersion's lines are in the reciprocal axes of the conventional cell, and run from Γ up to the wave that doubles the primitive cell. A point with * is interpolated, which is least sure for the lowest branches, and can make a real mode imaginary. At ζ = 0 the longitudinal modes have their shift for that direction.", "A negative frequency is an imaginary one.", "The vibrations are calculated without spin–orbit coupling, which can shift them with such heavy atoms.", "The remaining notes are on the crystal's structure and ground state.", "A real form can lie above another if it is made at high pressure or temperature. DFT can also misrank two forms, as r²SCAN puts rutile above anatase, and hcp Co above bcc.", "The gap in r²SCAN+rVV10 is typically 20 to 30% too narrow, by our tests.", "With spin–orbit coupling a gap in r²SCAN+rVV10 is usually too narrow, so it needn't be nearer the real one than the gap without."], "caution": "Some of these results are doubtful; see the notes after them.", "structure": {"origin_choice": 2, "cell": {"a": 3.431, "c": 9.322}, "sites": [["Li", "2a", 0.75, 0.25, 0], ["Bi", "2c", 0.25, 0.25, 0.3125], ["O", "2c", 0.25, 0.25, 0.0955], ["O", "2c", 0.25, 0.25, 0.6861]], "relaxed_in": "r²SCAN+rVV10", "starting_structure": "a calculated one from the Materials Project"}, "values": {"has_imaginary_modes": true, "most_imaginary_frequency_cm-1": -268, "most_imaginary_at": "A", "highest_frequency_cm-1": 770, "optical_frequencies_at_gamma_cm-1": [-182, -182, -173, -173, 39, 39, 85, 146, 146, 204, 221, 330, 333, 333, 470, 492, 492, 588, 588, 655, 697], "highest_longitudinal_frequency_at_gamma_cm-1": 770, "frequencies_at_zone_boundary_cm-1": {"A": [-268, -268, -259, -259, 80, 80, 112, 112, 118, 118, 204, 204, 310, 310, 380, 380, 409, 409, 415, 415, 620, 620, 644, 644], "M": [-267, -267, -260, -260, 80, 80, 110, 110, 120, 120, 202, 202, 310, 310, 380, 380, 409, 409, 415, 415, 619, 619, 645, 645], "Z": [-183, -183, -172, -172, 6, 6, 39, 40, 40, 80, 146, 146, 208, 251, 330, 333, 333, 469, 492, 492, 588, 588, 698, 769], "X": [-12, -12, 78, 78, 150, 150, 182, 182, 262, 262, 332, 332, 356, 356, 410, 410, 436, 436, 534, 534, 557, 557, 633, 633], "R": [-12, -12, 75, 75, 149, 149, 181, 181, 262, 262, 332, 332, 357, 357, 409, 409, 437, 437, 534, 534, 556, 556, 634, 634]}, "dispersion_cm-1": {"(ζ, 0, 0)": {"ζ = 0": [-182, -182, -173, 0, 0, 0, 39, 39, 85, 145, 146, 204, 221, 330, 333, 333, 352, 470, 492, 544, 588, 588, 655, 697], "ζ = 1/8*": [-98, -89, 17, 62, 64, 66, 69, 80, 161, 169, 171, 199, 219, 328, 336, 347, 375, 466, 495, 550, 583, 584, 643, 691], "ζ = 1/4": [-32, -23, 47, 78, 110, 113, 183, 184, 188, 227, 235, 260, 316, 353, 355, 372, 407, 456, 503, 559, 570, 572, 627, 676], "ζ = 3/8*": [-19, -11, 67, 80, 139, 143, 182, 182, 225, 289, 310, 312, 315, 378, 381, 413, 423, 448, 517, 554, 559, 560, 623, 655], "ζ = 1/2": [-12, -12, 78, 78, 150, 150, 182, 182, 262, 262, 332, 332, 356, 356, 410, 410, 436, 436, 534, 534, 557, 557, 633, 633]}, "(ζ, ζ, 0)": {"ζ = 0": [-182, -182, -173, 0, 0, 0, 39, 39, 85, 145, 146, 204, 221, 330, 333, 333, 352, 470, 492, 544, 588, 588, 655, 697], "ζ = 1/8*": [-158, -155, 29, 52, 65, 72, 76, 81, 170, 181, 194, 230, 288, 340, 341, 343, 408, 462, 483, 564, 566, 593, 636, 686], "ζ = 1/4": [-204, -194, 56, 79, 90, 91, 113, 121, 181, 191, 221, 308, 347, 362, 366, 372, 388, 438, 462, 501, 600, 605, 627, 662], "ζ = 3/8*": [-208, -194, 70, 87, 107, 109, 112, 119, 181, 199, 200, 215, 279, 330, 380, 381, 385, 419, 431, 431, 616, 625, 636, 640], "ζ = 1/2": [-267, -267, -260, -260, 80, 80, 110, 110, 120, 120, 202, 202, 310, 310, 380, 380, 409, 409, 415, 415, 619, 619, 645, 645]}, "(0, 0, ζ)": {"ζ = 0": [-182, -182, -173, -173, 0, 0, 0, 39, 39, 85, 146, 146, 221, 242, 330, 333, 333, 470, 492, 492, 588, 588, 697, 770], "ζ = 1/8*": [-182, -182, -173, -173, 2, 2, 14, 39, 39, 85, 146, 146, 219, 244, 330, 333, 333, 470, 492, 492, 588, 588, 697, 769], "ζ = 1/4*": [-183, -183, -172, -172, 4, 4, 26, 40, 40, 83, 146, 146, 214, 247, 330, 333, 333, 469, 492, 492, 588, 588, 697, 769], "ζ = 3/8*": [-183, -183, -172, -172, 5, 5, 35, 40, 40, 81, 146, 146, 210, 250, 330, 333, 333, 469, 492, 492, 588, 588, 698, 769], "ζ = 1/2": [-183, -183, -172, -172, 6, 6, 39, 40, 40, 80, 146, 146, 208, 251, 330, 333, 333, 469, 492, 492, 588, 588, 698, 769]}}, "density_of_states": {"bin_width_cm-1": 40, "percent_of_modes": [2, 9, 7, 7, 9, 3, 4, 5, 7, 9, 6, 4, 3, 2, 5, 8, 3, 1, 0, 0], "percent_imaginary": 6.5}, "mean_frequency_cm-1": null, "zero_point_energy_meV_per_atom": null, "vibrational_entropy_J_per_K_mol_atoms": null, "isochoric_heat_capacity_J_per_K_mol_atoms": null}, "ground_state": {"method": "r²SCAN+rVV10", "program": "our DFT code", "energy_above_hull_meV_per_atom": 61, "magnetic_order": "none"}, "notes_on_the_results": {"notes": ["There are imaginary modes at 10 of the 12 wavevectors that were calculated. The lowest calculated mode is 268i cm⁻¹ at A. It has 96% of its kinetic energy on O, and moves the atoms mostly perpendicular to c. O moves furthest. So the crystal would distort at 0 K.", "The sums over the modes don't count as values, since they need every mode to be real. With every imaginary mode, which is 6.5% of all, taken as a real one of the same size, the sums over the zone give a mean frequency of 310 cm⁻¹, a zero-point energy of 57.6 meV per atom, and at 298 K an entropy of 24.7 and a heat capacity of 20.0 J/(K·mol of atoms).", "The remaining notes are on the crystal's structure and ground state.", "The crystal lies 61 meV per atom above another structure of this formula, one from the Materials Project in space group C2/c."]}, "run_times": {"this_property": ["Our DFT code, r²SCAN+rVV10 single point (8 atoms, 256 k-points): 12 s on 4 vCPUs (Intel Xeon).", "Our DFT code, r²SCAN+rVV10 single point, 46 runs: from 9 s (8 atoms, 256 k-points) to 65 s (32 atoms, 64 k-points) on 16 vCPUs, summing to 20 min.", "Our DFT code, r²SCAN DFPT permittivity and Born charges with their ground state (8 atoms, 196 k-points, 980-point k-mesh for the density and further k-points of its own for the field's response): 33 s on 16 vCPUs (Intel Xeon).", "phonopy, phonon spectrum and thermal properties from given force constants (8 atoms): 2 s on 4 vCPUs (AMD EPYC).", "phonopy, phonon density of states from given force constants (8 atoms): 1 s on 4 vCPUs (AMD EPYC).", "phonopy, phonon dispersion from given force constants (8 atoms): 1 s on 4 vCPUs (AMD EPYC).", "Together these used 5.4 vCPU-hours."]}}